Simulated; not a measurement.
{"material": "TaIr on InAlP₂(001)", "family": "metallic compounds on III–V and II–VI semiconductors", "design": {"semiconductor": "InAlP2", "face": "(001)", "contact": "TaIr"}, "name": "TaIr on InAlP₂(001)", "semiconductor": "InAlP2", "semiconductor_face": "(001)", "contact": "TaIr", "contact_structure": "relaxed from COD 1523600", "contact_space_group": "Pmma", "spin": "none, so any magnetic order is left out", "terminating_element": null, "segregated_element": null, "method": "Periodic cells of alternating semiconductor and contact, each with two interfaces and its own orientation of the contact, which takes the strain. The learned potential PET-MAD chose each cell's endings and arrangement. Our DFT code then relaxed all but the semiconductor's middle in r²SCAN (PAW, 480 eV). A barrier joins r²SCAN's Fermi level to the bulk's HSE06 band edges through the electrostatic potential in that middle, with spin–orbit coupling in the valence edge. It and the interface energy are means of the cell's two interfaces. The interface energy is against the bulk semiconductor and the strained contact, whose strain energy is the learned potential's, at the chemical potentials given, and against the pure element for any added atoms. A relaxation has settled once its forces are under 0.12 eV/Å and the next step promises under 0.03 eV, or once they are under 0.35 eV/Å and two steps have gained under 0.03 eV.", "check_against_measurements": {"summary": "This method failed its comparison with measurements on such contacts. Against 47 published barriers of cleanly laid contacts on III–V crystals, nearly all pure metals and two on an antimony-covered face, it was 0.30 eV off (root mean square), and 0.19 eV too low on average. The difference between two contacts on one crystal was 0.22 eV off, which is worse than the 0.17 eV of predicting none, though the difference between two semiconductors under one metal did beat that. These compounds, the ordered alloys and interface energies are unchecked. So these values are this method's, and aren't known to be a real contact's.", "properties": {}}, "notes": ["every interface is clean and at 0 K; the search lets the outer 3 to 4 Å of each crystal mix, which for a reactive metal can take up most or all of the contact, as that may be only 11 Å thick", "the search is short and can miss the lowest arrangement, and the barriers have no image lowering or band bending", "the k-mesh is shifted to leave out the zone's centre, so states at a band's very edge aren't sampled; a negative barrier means that the Fermi level lies in the band, and its size is rough", "VASP supplied the band edges' small steps from the k-mesh to the true extrema, and the spin–orbit shift", "InAlP₂ is an ordered crystal, which stands for the alloy with equal parts"], "caution": "Some of these results are doubtful; see the notes after them.", "electron_barrier_eV": 0.99, "hole_barrier_eV": 1.24, "hse06_band_gap_eV": 2.23, "interface_energy_J_per_m2": 0.86, "values_are": "means over the cells", "cells_without_a_result": 0, "barrier_standard_error_eV": 0.1, "barrier_standard_error_is": "from these cells' scatter", "chemical_potentials_against_the_elements_eV": {"In": -0.73, "Al": -0.73, "P": -0.37, "Ta": -0.64, "Ir": -0.64}, "cells": [{"contact_face": "(100)", "contact_strains_percent": [-0.9, -2.0], "area_angstrom2": 80.5, "formula": "Al26In20Ir36P51Ta36", "electron_barrier_eV": 0.8, "hole_barrier_eV": 1.43, "interface_energy_J_per_m2": 0.73, "rough_electron_barriers_at_the_semiconductors_upper_and_lower_faces_from_the_field_in_its_middle_eV": [0.89, 0.71], "k_mesh": [6, 2, 1], "largest_force_eV_per_angstrom": 0.119, "relaxation_settled": true, "thickest_mixed_layer_angstrom": 0.0, "contact_atoms": 72, "contact_atoms_over_3.6_angstrom_from_the_semiconductors": 48, "structure_from_the_learned_potential": {"lattice_angstrom": [[4.012, 4.012, 0.0], [-12.035, 8.024, 0.0], [-4.184, -0.069, 41.14]], "species": ["Ir", "Ta", "Ta", "Ir", "Ta", "Ta", "Ta", "Ta", "Ir", "Ir", "Ir", "Ir", "Ir", "Ir", "Ir", "Ir", "Ir", "Ir", "Ta", "Ta", "Ta", "Ta", "Ta", "Ta", "P", "P", "P", "P", "P", "Al", "Al", "Al", "Al", "Al", "Al", "P", "P", "P", "P", "P", "In", "In", "In", "In", "In", "P", "P", "P", "P", "P", "Al", "Al", "Al", "Al", "Al", "P", "P", "P", "P", "P", "In", "In", "In", "In", "In", "P", "P", "P", "P", "P", "Al", "Al", "Al", "Al", "Al", "P", "P", "P", "P", "P", "In", "In", "In", "In", "In", "P", "P", "P", "P", "P", "Al", "Al", "Al", "Al", "Al", "P", "P", "P", "P", "P", "In", "In", "In", "In", "In", "P", "P", "P", "P", "P", "Al", "Al", "Al", "Al", "Al", "P", "P", "P", "P", "P", "P", "Ta", "Ta", "Ta", "Ta", "Ta", "Ta", "Ir", "Ir", "Ir", "Ir", "Ir", "Ir", "Ir", "Ir", "Ir", "Ir", "Ir", "Ta", "Ta", "Ta", "Ta", "Ta", "Ta", "Ir", "Ta", "Ta", "Ta", "Ta", "Ta", "Ta", "Ir", "Ir", "Ir", "Ir", "Ir", "Ir", "Ir", "Ir", "Ir", "Ir", "Ir", "Ir", "Ta", "Ta", "Ta", "Ta", "Ta", "Ta"], "cartesian_positions_angstrom": [[2.732, 3.533, -17.078], [-8.665, 8.895, -17.318], [-6.666, 10.903, -17.306], [0.744, 1.537, -17.048], [-2.026, 2.236, -16.874], [-5.411, 5.59, -17.124], [-3.404, 7.595, -17.115], [0.001, 4.245, -16.847], [-6.06, 8.258, -16.868], [-0.72, 6.949, -16.674], [-2.734, 4.93, -16.698], [-8.084, 6.282, -16.866], [-7.878, 10.05, -15.083], [-9.803, 8.003, -14.997], [-1.251, 3.505, -14.61], [-4.593, 6.748, -14.857], [-6.489, 4.681, -14.864], [0.864, 5.429, -14.547], [-0.418, 0.714, -14.756], [1.598, 2.692, -14.704], [-5.197, 9.394, -14.508], [-7.208, 7.391, -14.491], [-3.891, 4.07, -14.32], [-1.899, 6.086, -14.336], [-0.106, 2.468, -12.803], [-7.126, 9.39, -12.891], [-3.782, 6.054, -12.671], [-7.471, 5.608, -12.718], [-0.181, 6.131, -12.5], [-10.843, 7.742, -12.717], [2.282, 4.544, -12.473], [-4.091, 4.126, -11.277], [-7.737, 7.665, -11.434], [-3.897, 7.896, -11.222], [-0.321, 4.154, -11.153], [-9.888, 7.97, -10.456], [1.827, 4.081, -10.177], [-5.988, 4.008, -9.912], [-5.901, 7.971, -10.006], [-2.218, 4.053, -9.881], [-9.998, 9.967, -8.778], [-6.043, 10.104, -8.658], [-2.0, 1.958, -8.498], [-6.026, 6.03, -8.41], [-1.991, 6.044, -8.376], [-8.098, 6.037, -7.001], [0.04, 6.006, -6.93], [-4.02, 6.022, -6.914], [-8.051, 10.039, -7.093], [0.08, 1.984, -7.071], [-8.024, 8.024, -5.692], [-4.012, 4.012, -5.692], [-4.012, 8.024, -5.692], [0.0, 0.0, -5.692], [0.0, 4.012, -5.692], [-10.03, 8.024, -4.398], [-2.006, 8.024, -4.398], [-6.018, 8.024, -4.398], [2.006, 4.012, -4.398], [-2.006, 4.012, -4.398], [-6.018, 10.03, -2.846], [-2.006, 6.018, -2.846], [-6.018, 6.018, -2.846], [2.006, 2.006, -2.846], [-2.006, 2.006, -2.846], [-8.024, 6.018, -1.294], [0.0, 6.018, -1.294], [-4.012, 6.018, -1.294], [-8.024, 10.03, -1.294], [0.0, 2.006, -1.294], [-8.024, 8.024, 0.0], [-4.012, 4.012, 0.0], [-4.012, 8.024, 0.0], [0.0, 0.0, 0.0], [0.0, 4.012, 0.0], [-10.03, 8.024, 1.294], [-2.006, 8.024, 1.294], [-6.018, 8.024, 1.294], [2.006, 4.012, 1.294], [-2.006, 4.012, 1.294], [-6.018, 10.03, 2.846], [-2.006, 6.018, 2.846], [-6.018, 6.018, 2.846], [2.006, 2.006, 2.846], [-2.006, 2.006, 2.846], [-8.024, 6.018, 4.398], [0.0, 6.018, 4.398], [-4.012, 6.018, 4.398], [-8.024, 10.03, 4.398], [0.0, 2.006, 4.398], [-8.024, 8.024, 5.692], [-4.012, 4.012, 5.692], [-4.012, 8.024, 5.692], [0.0, 0.0, 5.692], [0.0, 4.012, 5.692], [-10.033, 8.016, 6.961], [-2.008, 8.024, 7.047], [-6.009, 7.969, 7.012], [2.012, 3.997, 6.956], [-2.013, 4.057, 7.008], [-6.029, 10.019, 8.476], [2.015, 1.997, 8.485], [-1.994, 2.0, 8.458], [-6.02, 5.998, 8.641], [-2.033, 6.036, 8.629], [-8.025, 9.988, 10.034], [0.006, 1.998, 10.01], [-8.117, 6.064, 10.109], [0.079, 5.956, 10.069], [-4.022, 6.007, 10.292], [-8.003, 12.014, 11.24], [-4.304, 8.118, 11.477], [-8.153, 8.07, 11.444], [0.128, 3.943, 11.368], [-3.734, 3.889, 11.448], [2.162, 3.932, 12.645], [-10.192, 8.029, 12.735], [-6.257, 8.422, 12.855], [-1.766, 3.586, 12.806], [-6.678, 4.911, 12.971], [-1.291, 7.048, 12.992], [-8.324, 8.286, 14.536], [0.334, 3.687, 14.4], [-1.66, 1.666, 14.43], [-6.352, 10.289, 14.554], [-4.941, 4.968, 14.803], [-2.998, 6.978, 14.814], [-11.063, 9.098, 14.715], [-8.99, 10.968, 14.745], [-7.715, 5.645, 14.964], [-0.217, 6.259, 15.027], [-2.31, 4.364, 15.037], [-5.635, 7.558, 15.005], [-0.45, 2.475, 16.805], [-9.129, 7.066, 16.93], [1.515, 4.498, 16.798], [-1.747, 7.778, 17.084], [-7.12, 9.05, 16.961], [-9.796, 9.795, 16.999], [-7.802, 11.807, 16.995], [-3.092, 3.133, 17.281], [-1.089, 5.135, 17.287], [-6.487, 6.396, 17.279], [-4.486, 8.41, 17.286], [-3.732, 5.755, 17.161], [0.183, 3.773, 19.353], [-3.131, 7.195, 19.582], [-6.545, 10.472, 19.344], [-1.819, 1.77, 19.349], [-5.136, 5.197, 19.582], [-8.553, 8.464, 19.35], [-2.498, 4.526, 19.567], [-5.891, 7.842, 19.528], [-9.225, 11.192, 19.252], [-0.498, 6.54, 19.544], [-7.89, 5.833, 19.524], [-11.227, 9.182, 19.277], [-0.36, 2.345, 21.634], [-3.694, 5.69, 21.984], [-7.068, 9.024, 21.793], [1.643, 4.354, 21.635], [-1.674, 7.686, 21.976], [-9.072, 7.017, 21.776], [-1.009, 5.028, 21.81], [-4.348, 8.313, 21.854], [-7.678, 11.649, 21.606], [-3.019, 3.027, 21.805], [-6.358, 6.306, 21.859], [-9.688, 9.645, 21.615]]}, "structure_relaxed_in_r2scan": {"lattice_angstrom": [[4.012, 4.012, 0.0], [-12.035, 8.024, 0.0], [-4.499, 0.218, 41.048]], "species": ["Ir", "Ta", "Ta", "Ir", "Ta", "Ta", "Ta", "Ta", "Ir", "Ir", "Ir", "Ir", "Ir", "Ir", "Ir", "Ir", "Ir", "Ir", "Ta", "Ta", "Ta", "Ta", "Ta", "Ta", "P", "P", "P", "P", "P", "Al", "Al", "Al", "Al", "Al", "Al", "P", "P", "P", "P", "P", "In", "In", "In", "In", "In", "P", "P", "P", "P", "P", "Al", "Al", "Al", "Al", "Al", "P", "P", "P", "P", "P", "In", "In", "In", "In", "In", "P", "P", "P", "P", "P", "Al", "Al", "Al", "Al", "Al", "P", "P", "P", "P", "P", "In", "In", "In", "In", "In", "P", "P", "P", "P", "P", "Al", "Al", "Al", "Al", "Al", "P", "P", "P", "P", "P", "In", "In", "In", "In", "In", "P", "P", "P", "P", "P", "Al", "Al", "Al", "Al", "Al", "P", "P", "P", "P", "P", "P", "Ta", "Ta", "Ta", "Ta", "Ta", "Ta", "Ir", "Ir", "Ir", "Ir", "Ir", "Ir", "Ir", "Ir", "Ir", "Ir", "Ir", "Ta", "Ta", "Ta", "Ta", "Ta", "Ta", "Ir", "Ta", "Ta", "Ta", "Ta", "Ta", "Ta", "Ir", "Ir", "Ir", "Ir", "Ir", "Ir", "Ir", "Ir", "Ir", "Ir", "Ir", "Ir", "Ta", "Ta", "Ta", "Ta", "Ta", "Ta"], "cartesian_positions_angstrom": [[2.687, 3.622, -17.052], [-8.706, 9.002, -17.293], [-6.719, 11.003, -17.261], [0.692, 1.631, -17.014], [-2.069, 2.338, -16.946], [-5.45, 5.684, -17.084], [-3.44, 7.69, -17.05], [-0.075, 4.387, -16.939], [-6.116, 8.346, -16.872], [-0.77, 7.029, -16.693], [-2.76, 4.994, -16.713], [-8.134, 6.36, -16.87], [-7.977, 10.162, -14.997], [-9.852, 8.083, -15.0], [-1.255, 3.577, -14.705], [-4.612, 6.819, -14.817], [-6.462, 4.703, -14.789], [0.817, 5.538, -14.695], [-0.444, 0.776, -14.733], [1.546, 2.78, -14.701], [-5.234, 9.458, -14.482], [-7.225, 7.439, -14.498], [-3.9, 4.125, -14.346], [-1.897, 6.111, -14.31], [-0.194, 2.56, -12.861], [-7.166, 9.396, -12.881], [-3.765, 6.072, -12.676], [-7.479, 5.591, -12.749], [-0.111, 6.11, -12.496], [-10.787, 7.68, -12.732], [2.105, 4.721, -12.485], [-4.122, 4.121, -11.284], [-7.716, 7.648, -11.443], [-3.899, 7.9, -11.224], [-0.34, 4.158, -11.123], [-9.864, 7.946, -10.454], [1.822, 4.076, -10.193], [-6.003, 4.005, -9.898], [-5.894, 7.955, -10.006], [-2.244, 4.059, -9.876], [-9.977, 9.959, -8.793], [-6.031, 10.091, -8.663], [-2.011, 1.948, -8.51], [-6.022, 6.026, -8.411], [-1.988, 6.041, -8.376], [-8.089, 6.032, -6.987], [0.04, 6.008, -6.918], [-4.017, 6.023, -6.904], [-8.033, 10.036, -7.078], [0.077, 1.988, -7.072], [-8.024, 8.024, -5.692], [-4.012, 4.012, -5.692], [-4.012, 8.024, -5.692], [0.0, 0.0, -5.692], [0.0, 4.012, -5.692], [-10.03, 8.024, -4.398], [-2.006, 8.024, -4.398], [-6.018, 8.024, -4.398], [2.006, 4.012, -4.398], [-2.006, 4.012, -4.398], [-6.018, 10.03, -2.846], [-2.006, 6.018, -2.846], [-6.018, 6.018, -2.846], [2.006, 2.006, -2.846], [-2.006, 2.006, -2.846], [-8.024, 6.018, -1.294], [0.0, 6.018, -1.294], [-4.012, 6.018, -1.294], [-8.024, 10.03, -1.294], [0.0, 2.006, -1.294], [-8.024, 8.024, 0.0], [-4.012, 4.012, 0.0], [-4.012, 8.024, 0.0], [0.0, 0.0, 0.0], [0.0, 4.012, 0.0], [-10.03, 8.024, 1.294], [-2.006, 8.024, 1.294], [-6.018, 8.024, 1.294], [2.006, 4.012, 1.294], [-2.006, 4.012, 1.294], [-6.018, 10.03, 2.846], [-2.006, 6.018, 2.846], [-6.018, 6.018, 2.846], [2.006, 2.006, 2.846], [-2.006, 2.006, 2.846], [-8.024, 6.018, 4.398], [0.0, 6.018, 4.398], [-4.012, 6.018, 4.398], [-8.024, 10.03, 4.398], [0.0, 2.006, 4.398], [-8.024, 8.024, 5.692], [-4.012, 4.012, 5.692], [-4.012, 8.024, 5.692], [0.0, 0.0, 5.692], [0.0, 4.012, 5.692], [-10.037, 8.029, 6.954], [-2.009, 8.031, 7.033], [-6.014, 7.968, 6.997], [2.013, 4.005, 6.954], [-2.013, 4.073, 6.994], [-6.037, 10.02, 8.467], [2.003, 2.004, 8.504], [-1.996, 2.019, 8.459], [-6.024, 6.001, 8.646], [-2.018, 6.045, 8.639], [-8.026, 9.997, 10.036], [-0.008, 2.038, 10.026], [-8.135, 6.053, 10.101], [0.095, 5.995, 10.081], [-4.02, 6.032, 10.282], [-8.032, 12.037, 11.228], [-4.332, 8.113, 11.506], [-8.188, 8.06, 11.436], [0.154, 3.987, 11.406], [-3.724, 3.94, 11.475], [2.212, 3.899, 12.729], [-10.265, 8.132, 12.751], [-6.273, 8.441, 12.869], [-1.774, 3.596, 12.814], [-6.91, 5.179, 13.033], [-1.2, 6.945, 12.988], [-8.362, 8.35, 14.437], [0.296, 3.713, 14.403], [-1.693, 1.708, 14.414], [-6.376, 10.345, 14.451], [-5.024, 5.006, 14.573], [-3.057, 7.09, 14.582], [-11.114, 9.12, 14.819], [-9.011, 10.965, 14.826], [-7.842, 5.803, 15.045], [-0.223, 6.25, 14.948], [-2.455, 4.5, 14.938], [-5.626, 7.575, 15.011], [-0.655, 2.672, 16.779], [-9.389, 7.37, 16.868], [1.319, 4.685, 16.831], [-2.013, 8.036, 16.848], [-7.388, 9.348, 16.792], [-10.047, 10.035, 17.1], [-8.031, 12.029, 17.058], [-3.36, 3.411, 17.168], [-1.371, 5.431, 17.186], [-6.767, 6.723, 17.292], [-4.79, 8.727, 17.282], [-4.046, 6.052, 16.997], [-0.056, 4.01, 19.199], [-3.379, 7.418, 19.425], [-6.742, 10.735, 19.363], [-2.057, 2.004, 19.202], [-5.386, 5.42, 19.429], [-8.759, 8.723, 19.358], [-2.727, 4.754, 19.477], [-6.128, 8.092, 19.544], [-9.473, 11.437, 19.311], [-0.735, 6.781, 19.455], [-8.117, 6.072, 19.53], [-11.483, 9.429, 19.32], [-0.71, 2.691, 21.524], [-3.994, 6.005, 21.794], [-7.372, 9.332, 21.754], [1.297, 4.696, 21.539], [-1.972, 7.994, 21.81], [-9.37, 7.329, 21.729], [-1.307, 5.344, 21.734], [-4.639, 8.614, 21.84], [-7.991, 11.951, 21.614], [-3.319, 3.34, 21.746], [-6.655, 6.603, 21.84], [-10.008, 9.952, 21.621]]}}, {"contact_face": "(100)", "contact_strains_percent": [1.4, -4.2], "area_angstrom2": 80.5, "formula": "Al26In20Ir35P51Ta35", "electron_barrier_eV": 1.02, "hole_barrier_eV": 1.22, "interface_energy_J_per_m2": 0.88, "rough_electron_barriers_at_the_semiconductors_upper_and_lower_faces_from_the_field_in_its_middle_eV": [1.16, 0.88], "k_mesh": [6, 2, 1], "largest_force_eV_per_angstrom": 0.109, "relaxation_settled": true, "thickest_mixed_layer_angstrom": 0.5, "contact_atoms": 70, "contact_atoms_over_3.6_angstrom_from_the_semiconductors": 45, "structure_from_the_learned_potential": {"lattice_angstrom": [[4.012, 4.012, 0.0], [-12.035, 8.024, 0.0], [-1.472, -1.472, 40.464]], "species": ["Ir", "Ir", "Ta", "Ta", "Ta", "Ta", "Ta", "Ir", "Ir", "Ir", "Ta", "Ir", "Ir", "Ir", "Ir", "Ta", "Ta", "Ta", "Ir", "Ir", "Ir", "Ta", "Ta", "P", "Al", "P", "P", "P", "P", "Al", "Al", "Al", "Al", "Al", "P", "P", "P", "P", "P", "In", "In", "In", "In", "In", "P", "P", "P", "P", "P", "Al", "Al", "Al", "Al", "Al", "P", "P", "P", "P", "P", "In", "In", "In", "In", "In", "P", "P", "P", "P", "P", "Al", "Al", "Al", "Al", "Al", "P", "P", "P", "P", "P", "In", "In", "In", "In", "In", "P", "P", "P", "P", "P", "Al", "Al", "Al", "Al", "Al", "P", "P", "P", "P", "P", "In", "In", "In", "In", "In", "P", "P", "P", "P", "P", "Al", "Al", "Al", "Al", "Al", "P", "P", "P", "P", "P", "Ta", "Ir", "Ta", "Ta", "Ir", "Ta", "Ta", "Ta", "Ir", "Ir", "Ir", "P", "Ir", "Ir", "Ir", "Ta", "Ir", "Ta", "Ta", "Ir", "Ta", "Ta", "Ta", "Ir", "Ta", "Ta", "Ta", "Ta", "Ta", "Ta", "Ir", "Ir", "Ir", "Ir", "Ir", "Ir", "Ir", "Ir", "Ir", "Ir", "Ir", "Ir", "Ta", "Ta", "Ta", "Ta", "Ta", "Ta"], "cartesian_positions_angstrom": [[-3.022, 2.037, -16.796], [-1.652, 6.726, -16.819], [-3.761, 4.703, -16.776], [-5.126, 10.002, -16.676], [1.569, 3.296, -16.693], [-7.803, 10.669, -16.668], [-6.459, 5.345, -16.653], [-9.761, 8.679, -16.578], [-4.343, 7.358, -16.591], [-7.06, 7.971, -16.535], [-1.038, 4.14, -16.559], [-0.404, 1.327, -16.527], [-2.658, 3.726, -14.502], [-6.598, 9.753, -14.405], [-5.166, 4.537, -14.407], [-2.677, 6.429, -14.458], [1.716, 5.144, -14.426], [-8.616, 7.768, -14.31], [0.023, 3.071, -14.301], [-3.919, 8.992, -14.29], [-9.347, 10.315, -14.264], [-5.725, 7.156, -14.254], [-11.439, 8.397, -14.252], [-0.31, 6.61, -13.129], [-1.254, 4.467, -12.626], [-4.235, 5.888, -12.579], [-7.821, 10.152, -12.499], [-7.465, 6.39, -12.506], [-0.722, 1.678, -12.447], [1.441, 3.048, -12.271], [-4.059, 8.158, -11.694], [-4.208, 3.983, -11.232], [-7.983, 8.206, -11.165], [-11.84, 8.024, -11.089], [-2.037, 4.083, -10.294], [2.052, 3.839, -10.105], [-5.894, 8.136, -10.096], [-2.223, 8.0, -10.098], [-9.901, 8.067, -9.842], [-2.041, 2.031, -8.748], [-6.005, 6.044, -8.624], [-2.06, 5.989, -8.576], [-5.95, 9.996, -8.422], [1.997, 2.045, -8.347], [-7.943, 6.028, -6.959], [0.009, 6.016, -7.074], [-4.038, 6.002, -7.002], [-7.983, 10.036, -6.929], [-0.11, 2.004, -7.01], [-8.024, 8.024, -5.692], [-4.012, 4.012, -5.692], [-4.012, 8.024, -5.692], [0.0, 0.0, -5.692], [0.0, 4.012, -5.692], [-10.03, 8.024, -4.398], [-2.006, 8.024, -4.398], [-6.018, 8.024, -4.398], [2.006, 4.012, -4.398], [-2.006, 4.012, -4.398], [-6.018, 10.03, -2.846], [-2.006, 6.018, -2.846], [-6.018, 6.018, -2.846], [2.006, 2.006, -2.846], [-2.006, 2.006, -2.846], [-8.024, 6.018, -1.294], [0.0, 6.018, -1.294], [-4.012, 6.018, -1.294], [-8.024, 10.03, -1.294], [0.0, 2.006, -1.294], [-8.024, 8.024, 0.0], [-4.012, 4.012, 0.0], [-4.012, 8.024, 0.0], [0.0, 0.0, 0.0], [0.0, 4.012, 0.0], [-10.03, 8.024, 1.294], [-2.006, 8.024, 1.294], [-6.018, 8.024, 1.294], [2.006, 4.012, 1.294], [-2.006, 4.012, 1.294], [-6.018, 10.03, 2.846], [-2.006, 6.018, 2.846], [-6.018, 6.018, 2.846], [2.006, 2.006, 2.846], [-2.006, 2.006, 2.846], [-8.024, 6.018, 4.398], [0.0, 6.018, 4.398], [-4.012, 6.018, 4.398], [-8.024, 10.03, 4.398], [0.0, 2.006, 4.398], [-8.024, 8.024, 5.692], [-4.012, 4.012, 5.692], [-4.012, 8.024, 5.692], [0.0, 0.0, 5.692], [0.0, 4.012, 5.692], [-10.019, 8.0, 7.01], [-2.028, 8.009, 7.006], [-6.008, 8.047, 7.017], [2.015, 3.962, 6.982], [-2.011, 4.053, 6.938], [-2.07, 2.029, 8.403], [-6.051, 6.022, 8.539], [-2.039, 5.993, 8.566], [-9.919, 9.995, 8.577], [-5.996, 10.038, 8.621], [-0.052, 2.03, 9.879], [0.024, 6.039, 10.051], [-4.061, 5.801, 10.091], [-7.997, 6.121, 10.197], [-7.954, 9.959, 10.258], [-3.996, 7.929, 11.094], [0.026, 3.979, 11.193], [-0.087, 0.1, 11.208], [-4.067, 3.837, 11.631], [-8.053, 7.988, 11.842], [-10.325, 8.829, 12.554], [1.994, 4.005, 12.548], [-2.269, 7.583, 12.584], [-5.657, 8.084, 12.67], [-1.821, 4.096, 12.628], [-1.519, 5.898, 14.312], [1.904, 2.432, 14.346], [-0.189, 0.504, 14.374], [-4.222, 6.575, 14.383], [-3.52, 3.91, 14.329], [-6.941, 7.27, 14.59], [-9.605, 7.731, 14.605], [1.155, 5.246, 14.517], [-4.905, 9.278, 14.572], [-0.805, 3.126, 14.521], [-6.176, 4.721, 14.566], [-7.656, 9.907, 14.68], [-2.979, 5.639, 16.643], [2.332, 4.2, 16.697], [-0.321, 4.935, 16.733], [-4.891, 3.616, 16.732], [-11.09, 7.552, 16.867], [0.43, 2.205, 16.798], [-3.567, 8.295, 16.819], [-5.647, 6.318, 16.805], [-2.217, 2.96, 16.776], [-8.971, 9.55, 16.883], [-6.267, 8.964, 16.909], [-8.36, 6.932, 16.929], [-0.205, 0.544, 19.142], [-9.562, 7.89, 19.188], [1.163, 5.233, 19.054], [-1.487, 5.94, 19.035], [-4.16, 6.576, 19.086], [-6.852, 7.226, 19.186], [-7.524, 9.907, 19.222], [-4.838, 9.234, 19.191], [1.845, 2.555, 19.168], [-0.819, 3.222, 19.106], [-3.486, 3.926, 19.067], [-6.161, 4.585, 19.109], [-10.703, 8.943, 21.478], [-8.035, 8.262, 21.514], [-1.343, 1.608, 21.483], [0.028, 6.312, 21.404], [-2.658, 6.97, 21.389], [-5.344, 7.609, 21.479], [-8.674, 10.964, 21.548], [-6.002, 10.276, 21.549], [0.707, 3.619, 21.478], [-1.98, 4.272, 21.373], [-4.659, 4.972, 21.433], [-7.332, 5.598, 21.531]]}, "structure_relaxed_in_r2scan": {"lattice_angstrom": [[4.012, 4.012, 0.0], [-12.035, 8.024, 0.0], [-1.478, -1.424, 40.435]], "species": ["Ir", "Ir", "Ta", "Ta", "Ta", "Ta", "Ta", "Ir", "Ir", "Ir", "Ta", "Ir", "Ir", "Ir", "Ir", "Ta", "Ta", "Ta", "Ir", "Ir", "Ir", "Ta", "Ta", "P", "Al", "P", "P", "P", "P", "Al", "Al", "Al", "Al", "Al", "P", "P", "P", "P", "P", "In", "In", "In", "In", "In", "P", "P", "P", "P", "P", "Al", "Al", "Al", "Al", "Al", "P", "P", "P", "P", "P", "In", "In", "In", "In", "In", "P", "P", "P", "P", "P", "Al", "Al", "Al", "Al", "Al", "P", "P", "P", "P", "P", "In", "In", "In", "In", "In", "P", "P", "P", "P", "P", "Al", "Al", "Al", "Al", "Al", "P", "P", "P", "P", "P", "In", "In", "In", "In", "In", "P", "P", "P", "P", "P", "Al", "Al", "Al", "Al", "Al", "P", "P", "P", "P", "P", "Ta", "Ir", "Ta", "Ta", "Ir", "Ta", "Ta", "Ta", "Ir", "Ir", "Ir", "P", "Ir", "Ir", "Ir", "Ta", "Ir", "Ta", "Ta", "Ir", "Ta", "Ta", "Ta", "Ir", "Ta", "Ta", "Ta", "Ta", "Ta", "Ta", "Ir", "Ir", "Ir", "Ir", "Ir", "Ir", "Ir", "Ir", "Ir", "Ir", "Ir", "Ir", "Ta", "Ta", "Ta", "Ta", "Ta", "Ta"], "cartesian_positions_angstrom": [[-3.015, 2.031, -16.811], [-1.645, 6.719, -16.843], [-3.738, 4.665, -16.861], [-5.105, 9.997, -16.69], [1.58, 3.278, -16.667], [-7.794, 10.596, -16.639], [-6.458, 5.318, -16.702], [-9.757, 8.665, -16.534], [-4.324, 7.324, -16.614], [-7.045, 7.96, -16.491], [-1.019, 4.129, -16.594], [-0.417, 1.326, -16.528], [-2.606, 3.79, -14.551], [-6.58, 9.805, -14.408], [-5.139, 4.566, -14.513], [-2.647, 6.445, -14.466], [1.625, 5.158, -14.376], [-8.55, 7.831, -14.237], [0.019, 3.087, -14.303], [-3.926, 9.021, -14.349], [-9.363, 10.358, -14.29], [-5.685, 7.159, -14.278], [-11.453, 8.413, -14.312], [-0.284, 6.671, -13.178], [-1.246, 4.545, -12.642], [-4.224, 5.94, -12.594], [-7.876, 10.075, -12.518], [-7.447, 6.354, -12.529], [-0.714, 1.639, -12.461], [1.414, 3.062, -12.253], [-4.061, 8.175, -11.659], [-4.21, 4.014, -11.25], [-7.986, 8.157, -11.158], [-11.858, 7.944, -11.108], [-2.043, 4.071, -10.314], [2.057, 3.852, -10.098], [-5.907, 8.119, -10.074], [-2.21, 8.009, -10.09], [-9.919, 8.045, -9.867], [-2.044, 2.04, -8.739], [-5.995, 6.036, -8.595], [-2.054, 5.978, -8.592], [-5.963, 9.993, -8.42], [1.992, 2.032, -8.374], [-7.95, 6.028, -6.956], [0.004, 6.017, -7.067], [-4.021, 6.004, -6.994], [-7.996, 10.032, -6.93], [-0.107, 2.004, -7.01], [-8.024, 8.024, -5.692], [-4.012, 4.012, -5.692], [-4.012, 8.024, -5.692], [0.0, 0.0, -5.692], [0.0, 4.012, -5.692], [-10.03, 8.024, -4.398], [-2.006, 8.024, -4.398], [-6.018, 8.024, -4.398], [2.006, 4.012, -4.398], [-2.006, 4.012, -4.398], [-6.018, 10.03, -2.846], [-2.006, 6.018, -2.846], [-6.018, 6.018, -2.846], [2.006, 2.006, -2.846], [-2.006, 2.006, -2.846], [-8.024, 6.018, -1.294], [0.0, 6.018, -1.294], [-4.012, 6.018, -1.294], [-8.024, 10.03, -1.294], [0.0, 2.006, -1.294], [-8.024, 8.024, 0.0], [-4.012, 4.012, 0.0], [-4.012, 8.024, 0.0], [0.0, 0.0, 0.0], [0.0, 4.012, 0.0], [-10.03, 8.024, 1.294], [-2.006, 8.024, 1.294], [-6.018, 8.024, 1.294], [2.006, 4.012, 1.294], [-2.006, 4.012, 1.294], [-6.018, 10.03, 2.846], [-2.006, 6.018, 2.846], [-6.018, 6.018, 2.846], [2.006, 2.006, 2.846], [-2.006, 2.006, 2.846], [-8.024, 6.018, 4.398], [0.0, 6.018, 4.398], [-4.012, 6.018, 4.398], [-8.024, 10.03, 4.398], [0.0, 2.006, 4.398], [-8.024, 8.024, 5.692], [-4.012, 4.012, 5.692], [-4.012, 8.024, 5.692], [0.0, 0.0, 5.692], [0.0, 4.012, 5.692], [-10.021, 8.005, 7.009], [-2.028, 7.986, 7.002], [-6.01, 8.04, 7.008], [2.011, 3.963, 6.982], [-2.012, 4.034, 6.947], [-2.084, 2.014, 8.432], [-6.052, 6.005, 8.524], [-2.045, 5.97, 8.582], [-9.915, 9.998, 8.588], [-6.008, 10.032, 8.615], [-0.054, 2.002, 9.899], [0.007, 5.993, 10.085], [-4.081, 5.776, 10.093], [-7.998, 6.096, 10.17], [-7.954, 9.93, 10.268], [-4.044, 7.912, 11.061], [0.024, 3.933, 11.236], [-0.039, 0.07, 11.227], [-4.11, 3.805, 11.662], [-8.057, 7.916, 11.858], [-10.284, 8.884, 12.554], [2.014, 4.023, 12.559], [-2.322, 7.51, 12.557], [-5.69, 8.053, 12.644], [-1.865, 4.108, 12.622], [-1.491, 5.908, 14.296], [1.966, 2.474, 14.391], [-0.15, 0.542, 14.346], [-4.241, 6.6, 14.304], [-3.498, 3.947, 14.313], [-6.909, 7.276, 14.639], [-9.558, 7.848, 14.64], [1.255, 5.311, 14.489], [-4.956, 9.37, 14.476], [-0.706, 3.219, 14.49], [-6.19, 4.728, 14.495], [-7.543, 9.942, 14.766], [-2.982, 5.678, 16.571], [2.348, 4.273, 16.695], [-0.288, 4.996, 16.708], [-4.935, 3.659, 16.65], [-11.061, 7.606, 16.838], [0.416, 2.268, 16.805], [-3.574, 8.352, 16.77], [-5.64, 6.351, 16.761], [-2.189, 3.076, 16.716], [-8.998, 9.656, 16.969], [-6.235, 8.997, 16.967], [-8.354, 6.988, 16.899], [-0.183, 0.582, 19.153], [-9.553, 7.909, 19.187], [1.184, 5.285, 18.999], [-1.495, 5.96, 18.948], [-4.168, 6.597, 19.013], [-6.851, 7.234, 19.146], [-7.5, 9.937, 19.243], [-4.813, 9.26, 19.196], [1.868, 2.614, 19.184], [-0.796, 3.271, 19.106], [-3.469, 3.949, 19.01], [-6.144, 4.588, 19.046], [-10.71, 8.982, 21.48], [-8.026, 8.284, 21.494], [-1.356, 1.635, 21.449], [0.023, 6.33, 21.314], [-2.659, 6.989, 21.282], [-5.332, 7.647, 21.431], [-8.66, 10.969, 21.576], [-5.966, 10.322, 21.545], [0.714, 3.646, 21.463], [-1.989, 4.308, 21.345], [-4.656, 5.01, 21.38], [-7.301, 5.635, 21.507]]}}, {"contact_face": "(100)", "contact_strains_percent": [3.2, -3.2], "area_angstrom2": 96.6, "formula": "Al30In24Ir42P60Ta39", "electron_barrier_eV": 1.15, "hole_barrier_eV": 1.09, "interface_energy_J_per_m2": 0.97, "rough_electron_barriers_at_the_semiconductors_upper_and_lower_faces_from_the_field_in_its_middle_eV": [1.05, 1.25], "k_mesh": [6, 2, 1], "largest_force_eV_per_angstrom": 0.105, "relaxation_settled": true, "thickest_mixed_layer_angstrom": 0.0, "contact_atoms": 81, "contact_atoms_over_3.6_angstrom_from_the_semiconductors": 53, "structure_from_the_learned_potential": {"lattice_angstrom": [[4.012, 4.012, 0.0], [-12.035, 12.035, 0.0], [-4.371, 4.929, 39.946]], "species": ["Ir", "Ir", "Ir", "Ir", "Ta", "Ta", "Ir", "Ta", "Ir", "Ir", "Ta", "Ta", "Ta", "Ta", "Ir", "Ir", "Ta", "Ir", "Ir", "Ir", "Ta", "Ir", "Ta", "Ta", "Ta", "Ir", "P", "P", "Al", "P", "P", "P", "P", "Al", "Al", "Al", "Al", "Al", "P", "P", "P", "P", "P", "P", "In", "In", "In", "In", "In", "In", "P", "P", "P", "P", "P", "P", "Al", "Al", "Al", "Al", "Al", "Al", "P", "P", "P", "P", "P", "P", "In", "In", "In", "In", "In", "In", "P", "P", "P", "P", "P", "P", "Al", "Al", "Al", "Al", "Al", "Al", "P", "P", "P", "P", "P", "P", "In", "In", "In", "In", "In", "In", "P", "P", "P", "P", "P", "P", "Al", "Al", "Al", "Al", "Al", "Al", "P", "P", "P", "P", "P", "P", "In", "In", "In", "In", "In", "In", "P", "P", "P", "P", "P", "P", "Al", "Al", "Al", "Al", "Al", "Al", "P", "P", "P", "P", "P", "P", "Ta", "Ta", "Ir", "Ir", "Ta", "Ir", "Ta", "Ta", "Ir", "Ir", "Ir", "Ta", "Ir", "Ir", "Ta", "Ir", "Ta", "Ta", "Ir", "Ta", "Ta", "Ir", "Ta", "Ir", "Ta", "Ir", "Ir", "Ta", "Ta", "Ta", "Ta", "Ta", "Ta", "Ta", "Ir", "Ir", "Ir", "Ir", "Ir", "Ir", "Ir", "Ir", "Ir", "Ir", "Ir", "Ir", "Ir", "Ir", "Ta", "Ta", "Ta", "Ta", "Ta", "Ta", "Ta"], "cartesian_positions_angstrom": [[2.261, 4.983, -16.49], [-10.97, 12.484, -16.576], [-6.233, 6.968, -16.403], [-8.086, 11.792, -16.685], [0.126, 2.999, -16.497], [-4.132, 8.989, -16.16], [-5.177, 11.401, -16.605], [-2.64, 3.636, -16.44], [-3.394, 6.34, -16.283], [-0.58, 5.646, -16.299], [-9.035, 14.396, -16.425], [-7.243, 9.39, -16.121], [-1.315, 8.269, -16.272], [-6.185, 13.978, -16.163], [-5.653, 8.758, -14.083], [-1.328, 2.555, -14.253], [0.782, 4.67, -14.238], [-2.998, 7.927, -13.984], [-7.844, 12.932, -14.138], [1.459, 2.112, -14.12], [3.829, 3.893, -14.155], [-0.082, 7.35, -14.018], [-5.554, 6.061, -14.07], [-2.319, 5.246, -14.027], [-5.599, 11.641, -14.142], [-8.075, 10.062, -13.619], [-10.236, 10.573, -13.7], [-3.922, 10.0, -12.886], [-7.883, 8.42, -11.772], [-8.929, 14.098, -12.484], [-0.138, 1.895, -12.398], [-3.848, 6.302, -12.314], [-0.491, 5.715, -12.342], [-7.943, 11.77, -11.76], [-3.968, 4.003, -11.517], [-3.895, 8.33, -11.19], [-8.06, 15.906, -11.185], [0.009, 3.845, -11.04], [-5.944, 12.064, -10.363], [-6.054, 8.143, -10.178], [-9.925, 11.911, -10.183], [-2.095, 3.928, -9.983], [-1.864, 8.161, -10.021], [2.025, 3.958, -9.852], [-6.028, 10.154, -8.638], [-5.996, 13.94, -8.615], [-2.04, 6.065, -8.593], [-6.011, 6.175, -8.53], [-9.988, 13.851, -8.516], [1.966, 6.004, -8.382], [-4.038, 10.054, -7.021], [-8.012, 10.036, -7.024], [-0.083, 6.012, -6.949], [-4.008, 6.048, -6.983], [-7.974, 14.012, -6.996], [0.036, 1.988, -6.964], [-4.012, 12.035, -5.692], [-8.024, 12.035, -5.692], [0.0, 8.024, -5.692], [-4.012, 8.024, -5.692], [0.0, 0.0, -5.692], [0.0, 4.012, -5.692], [-6.018, 12.035, -4.398], [-10.03, 12.035, -4.398], [-2.006, 8.024, -4.398], [-6.018, 8.024, -4.398], [2.006, 4.012, -4.398], [-2.006, 4.012, -4.398], [-6.018, 10.03, -2.846], [-6.018, 14.041, -2.846], [-2.006, 6.018, -2.846], [-2.006, 10.03, -2.846], [2.006, 2.006, -2.846], [2.006, 6.018, -2.846], [-4.012, 10.03, -1.294], [-8.024, 10.03, -1.294], [0.0, 6.018, -1.294], [-4.012, 6.018, -1.294], [-8.024, 14.041, -1.294], [0.0, 2.006, -1.294], [-4.012, 12.035, 0.0], [-8.024, 12.035, 0.0], [0.0, 8.024, 0.0], [-4.012, 8.024, 0.0], [0.0, 0.0, 0.0], [0.0, 4.012, 0.0], [-6.018, 12.035, 1.294], [-10.03, 12.035, 1.294], [-2.006, 8.024, 1.294], [-6.018, 8.024, 1.294], [2.006, 4.012, 1.294], [-2.006, 4.012, 1.294], [-6.018, 10.03, 2.846], [-6.018, 14.041, 2.846], [-2.006, 6.018, 2.846], [-2.006, 10.03, 2.846], [2.006, 2.006, 2.846], [2.006, 6.018, 2.846], [-4.012, 10.03, 4.398], [-8.024, 10.03, 4.398], [0.0, 6.018, 4.398], [-4.012, 6.018, 4.398], [-8.024, 14.041, 4.398], [0.0, 2.006, 4.398], [-4.012, 12.035, 5.692], [-8.024, 12.035, 5.692], [0.0, 8.024, 5.692], [-4.012, 8.024, 5.692], [0.0, 0.0, 5.692], [0.0, 4.012, 5.692], [-6.007, 12.05, 6.976], [-10.014, 12.075, 6.991], [-2.029, 7.939, 6.988], [-6.024, 8.035, 6.99], [2.017, 4.05, 7.01], [-2.013, 3.949, 7.0], [-2.082, 9.981, 8.448], [-9.952, 10.061, 8.496], [-6.037, 10.058, 8.518], [-9.98, 14.09, 8.55], [-2.01, 5.922, 8.574], [1.955, 6.011, 8.658], [-4.128, 5.838, 9.998], [-4.044, 10.099, 10.077], [-7.899, 14.047, 10.069], [0.061, 2.095, 10.111], [-7.993, 10.137, 10.136], [-0.083, 5.953, 10.225], [-4.212, 7.928, 11.054], [-11.768, 12.087, 11.25], [-8.076, 8.122, 11.398], [-7.817, 12.133, 11.481], [-0.238, 8.008, 11.571], [0.047, 3.99, 11.658], [-2.432, 7.552, 12.46], [-2.174, 3.085, 12.467], [-5.974, 8.138, 12.563], [2.347, 3.82, 12.572], [-9.933, 12.335, 12.805], [-5.763, 12.526, 13.085], [-4.411, 6.738, 14.143], [1.294, 5.395, 14.208], [-3.486, 4.202, 14.123], [-0.651, 3.518, 14.196], [-1.486, 6.084, 14.268], [-6.626, 14.495, 14.31], [-7.916, 12.268, 14.35], [-3.507, 11.175, 14.356], [2.146, 2.238, 14.315], [-5.25, 9.336, 14.475], [-2.278, 8.86, 14.362], [-0.029, 0.707, 14.346], [-8.04, 9.695, 14.573], [-10.436, 12.242, 16.528], [-5.612, 13.575, 16.628], [2.618, 4.653, 16.538], [-2.168, 3.276, 16.5], [-3.758, 8.489, 16.582], [-3.054, 5.889, 16.44], [-0.918, 7.897, 16.514], [-8.414, 14.223, 16.632], [-0.209, 5.256, 16.536], [-6.679, 9.076, 16.743], [-5.9, 6.532, 16.525], [0.665, 2.717, 16.624], [-4.776, 11.075, 16.709], [-7.638, 11.613, 16.819], [-3.247, 11.355, 18.95], [-4.347, 6.835, 18.814], [-6.135, 11.962, 19.067], [0.27, 1.177, 18.894], [-8.977, 12.609, 19.037], [1.443, 5.79, 18.796], [-1.44, 6.31, 18.759], [-2.345, 8.834, 18.864], [-3.482, 4.296, 18.852], [-5.227, 9.372, 18.974], [-6.887, 14.589, 18.922], [-8.102, 9.931, 19.013], [2.29, 3.161, 18.918], [-0.6, 3.733, 18.907], [-5.685, 7.741, 21.191], [-2.806, 7.201, 21.145], [-4.536, 12.348, 21.291], [-10.127, 13.779, 21.432], [-7.334, 13.051, 21.35], [-0.992, 2.257, 21.371], [0.112, 6.735, 21.239], [-3.742, 9.771, 21.256], [-0.892, 9.224, 21.144], [-6.553, 10.355, 21.344], [-8.011, 15.689, 21.155], [-9.279, 11.002, 21.342], [1.028, 4.221, 21.065], [-1.984, 4.711, 21.095]]}, "structure_relaxed_in_r2scan": {"lattice_angstrom": [[4.012, 4.012, 0.0], [-12.035, 12.035, 0.0], [-4.451, 4.793, 39.867]], "species": ["Ir", "Ir", "Ir", "Ir", "Ta", "Ta", "Ir", "Ta", "Ir", "Ir", "Ta", "Ta", "Ta", "Ta", "Ir", "Ir", "Ta", "Ir", "Ir", "Ir", "Ta", "Ir", "Ta", "Ta", "Ta", "Ir", "P", "P", "Al", "P", "P", "P", "P", "Al", "Al", "Al", "Al", "Al", "P", "P", "P", "P", "P", "P", "In", "In", "In", "In", "In", "In", "P", "P", "P", "P", "P", "P", "Al", "Al", "Al", "Al", "Al", "Al", "P", "P", "P", "P", "P", "P", "In", "In", "In", "In", "In", "In", "P", "P", "P", "P", "P", "P", "Al", "Al", "Al", "Al", "Al", "Al", "P", "P", "P", "P", "P", "P", "In", "In", "In", "In", "In", "In", "P", "P", "P", "P", "P", "P", "Al", "Al", "Al", "Al", "Al", "Al", "P", "P", "P", "P", "P", "P", "In", "In", "In", "In", "In", "In", "P", "P", "P", "P", "P", "P", "Al", "Al", "Al", "Al", "Al", "Al", "P", "P", "P", "P", "P", "P", "Ta", "Ta", "Ir", "Ir", "Ta", "Ir", "Ta", "Ta", "Ir", "Ir", "Ir", "Ta", "Ir", "Ir", "Ta", "Ir", "Ta", "Ta", "Ir", "Ta", "Ta", "Ir", "Ta", "Ir", "Ta", "Ir", "Ir", "Ta", "Ta", "Ta", "Ta", "Ta", "Ta", "Ta", "Ir", "Ir", "Ir", "Ir", "Ir", "Ir", "Ir", "Ir", "Ir", "Ir", "Ir", "Ir", "Ir", "Ir", "Ta", "Ta", "Ta", "Ta", "Ta", "Ta", "Ta"], "cartesian_positions_angstrom": [[2.298, 4.937, -16.431], [-10.976, 12.424, -16.596], [-6.229, 6.966, -16.413], [-8.093, 11.775, -16.664], [0.134, 2.992, -16.531], [-4.113, 8.983, -16.21], [-5.182, 11.43, -16.551], [-2.549, 3.636, -16.436], [-3.358, 6.377, -16.293], [-0.538, 5.653, -16.236], [-9.059, 14.365, -16.444], [-7.176, 9.389, -16.12], [-1.215, 8.305, -16.266], [-6.131, 14.01, -16.131], [-5.562, 8.781, -14.127], [-1.29, 2.61, -14.276], [0.812, 4.665, -14.209], [-2.946, 7.951, -14.038], [-7.836, 12.964, -14.185], [1.477, 2.085, -14.181], [3.9, 3.904, -14.142], [-0.006, 7.357, -14.036], [-5.54, 6.05, -14.063], [-2.302, 5.307, -14.02], [-5.599, 11.595, -14.107], [-8.013, 10.073, -13.627], [-10.202, 10.515, -13.644], [-3.897, 9.99, -12.831], [-7.891, 8.372, -11.796], [-8.941, 14.13, -12.525], [-0.135, 1.863, -12.432], [-3.806, 6.321, -12.311], [-0.428, 5.722, -12.341], [-7.958, 11.826, -11.771], [-3.992, 4.023, -11.525], [-3.956, 8.328, -11.145], [-8.044, 15.906, -11.163], [-0.026, 3.802, -11.051], [-5.96, 12.077, -10.374], [-6.099, 8.139, -10.155], [-9.909, 11.916, -10.175], [-2.113, 3.921, -9.986], [-1.894, 8.147, -10.028], [2.005, 3.952, -9.882], [-6.04, 10.168, -8.639], [-5.993, 13.941, -8.609], [-2.033, 6.051, -8.584], [-6.015, 6.154, -8.525], [-9.992, 13.866, -8.517], [1.958, 5.994, -8.394], [-4.048, 10.05, -7.021], [-8.015, 10.037, -7.017], [-0.078, 6.01, -6.946], [-4.009, 6.044, -6.984], [-7.978, 14.018, -6.996], [0.027, 1.987, -6.969], [-4.012, 12.035, -5.692], [-8.024, 12.035, -5.692], [0.0, 8.024, -5.692], [-4.012, 8.024, -5.692], [0.0, 0.0, -5.692], [0.0, 4.012, -5.692], [-6.018, 12.035, -4.398], [-10.03, 12.035, -4.398], [-2.006, 8.024, -4.398], [-6.018, 8.024, -4.398], [2.006, 4.012, -4.398], [-2.006, 4.012, -4.398], [-6.018, 10.03, -2.846], [-6.018, 14.041, -2.846], [-2.006, 6.018, -2.846], [-2.006, 10.03, -2.846], [2.006, 2.006, -2.846], [2.006, 6.018, -2.846], [-4.012, 10.03, -1.294], [-8.024, 10.03, -1.294], [0.0, 6.018, -1.294], [-4.012, 6.018, -1.294], [-8.024, 14.041, -1.294], [0.0, 2.006, -1.294], [-4.012, 12.035, 0.0], [-8.024, 12.035, 0.0], [0.0, 8.024, 0.0], [-4.012, 8.024, 0.0], [0.0, 0.0, 0.0], [0.0, 4.012, 0.0], [-6.018, 12.035, 1.294], [-10.03, 12.035, 1.294], [-2.006, 8.024, 1.294], [-6.018, 8.024, 1.294], [2.006, 4.012, 1.294], [-2.006, 4.012, 1.294], [-6.018, 10.03, 2.846], [-6.018, 14.041, 2.846], [-2.006, 6.018, 2.846], [-2.006, 10.03, 2.846], [2.006, 2.006, 2.846], [2.006, 6.018, 2.846], [-4.012, 10.03, 4.398], [-8.024, 10.03, 4.398], [0.0, 6.018, 4.398], [-4.012, 6.018, 4.398], [-8.024, 14.041, 4.398], [0.0, 2.006, 4.398], [-4.012, 12.035, 5.692], [-8.024, 12.035, 5.692], [0.0, 8.024, 5.692], [-4.012, 8.024, 5.692], [0.0, 0.0, 5.692], [0.0, 4.012, 5.692], [-6.008, 12.056, 6.966], [-10.015, 12.091, 6.99], [-2.026, 7.941, 6.987], [-6.024, 8.029, 6.983], [2.02, 4.051, 7.01], [-2.01, 3.958, 7.001], [-2.071, 9.98, 8.454], [-9.958, 10.067, 8.483], [-6.024, 10.057, 8.502], [-9.962, 14.098, 8.571], [-1.996, 5.928, 8.585], [1.979, 6.014, 8.656], [-4.121, 5.865, 10.01], [-4.044, 10.101, 10.067], [-7.877, 14.048, 10.089], [0.074, 2.104, 10.126], [-7.99, 10.143, 10.1], [-0.055, 5.969, 10.225], [-4.22, 7.95, 11.078], [-11.742, 12.094, 11.266], [-8.095, 8.138, 11.347], [-7.848, 12.105, 11.469], [-0.236, 8.009, 11.571], [0.058, 4.005, 11.679], [-2.418, 7.504, 12.457], [-2.147, 3.158, 12.487], [-6.01, 8.12, 12.545], [2.361, 3.873, 12.576], [-9.92, 12.44, 12.825], [-5.701, 12.556, 13.058], [-4.436, 6.745, 14.044], [1.339, 5.433, 14.203], [-3.508, 4.239, 14.117], [-0.637, 3.533, 14.269], [-1.469, 6.046, 14.245], [-6.569, 14.524, 14.278], [-7.856, 12.304, 14.288], [-3.57, 11.203, 14.328], [2.17, 2.33, 14.342], [-5.285, 9.345, 14.446], [-2.259, 8.857, 14.322], [0.022, 0.728, 14.326], [-8.036, 9.747, 14.556], [-10.424, 12.277, 16.499], [-5.63, 13.626, 16.637], [2.608, 4.674, 16.489], [-2.203, 3.346, 16.516], [-3.792, 8.569, 16.517], [-3.077, 5.973, 16.369], [-0.949, 7.96, 16.513], [-8.388, 14.259, 16.623], [-0.198, 5.318, 16.512], [-6.737, 9.131, 16.745], [-5.939, 6.597, 16.437], [0.664, 2.757, 16.635], [-4.835, 11.094, 16.645], [-7.66, 11.658, 16.752], [-3.338, 11.361, 18.861], [-4.424, 6.872, 18.673], [-6.166, 11.954, 19.018], [0.245, 1.161, 18.845], [-8.971, 12.59, 18.996], [1.387, 5.783, 18.777], [-1.491, 6.328, 18.698], [-2.385, 8.861, 18.852], [-3.523, 4.323, 18.822], [-5.263, 9.384, 18.979], [-6.886, 14.588, 18.909], [-8.11, 9.948, 19.009], [2.277, 3.142, 18.9], [-0.64, 3.717, 18.858], [-5.739, 7.67, 21.083], [-2.873, 7.111, 21.039], [-4.563, 12.309, 21.227], [-10.16, 13.728, 21.399], [-7.34, 13.046, 21.32], [-1.036, 2.192, 21.347], [0.11, 6.745, 21.27], [-3.766, 9.728, 21.242], [-0.936, 9.185, 21.074], [-6.557, 10.314, 21.323], [-8.103, 15.694, 21.07], [-9.302, 11.001, 21.275], [0.983, 4.18, 20.992], [-1.961, 4.658, 20.994]]}}], "notes_on_the_results": {"notes": ["in cells 1, 2 and 3 the two interfaces together are rich in the semiconductor's anions, as the search could choose among a face's endings and add atoms; a real contact with fewer to draw on could have another barrier", "the chemical potentials given are in the middle of the range that the two crystals allow; the search could add or remove atoms at those, as if from a reservoir, and the interface energy includes what that gained; had the two crystals been their only source, with pure elements left over, the same cells would give about 1.3 J/m², or less if those elements reacted in turn"]}, "run_times": ["structure search with the learned potential PET-MAD, 3 runs (167 to 195 atoms): 1,357 to 1,589 s each on 16 vCPUs (AMD EPYC).", "r²SCAN relaxation in our DFT code, 3 runs (167 to 195 atoms): 289 to 705 s each on 16 vCPUs (AMD EPYC, Intel Xeon).", "r²SCAN single point in our DFT code (169 atoms): 868 s on 16 vCPUs (AMD EPYC).", "r²SCAN single point in our DFT code (167 atoms): 350 s on 16 vCPUs (Intel Xeon).", "r²SCAN single point in our DFT code (195 atoms): 161 s on 60 vCPUs (AMD EPYC)."]}